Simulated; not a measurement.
{"formula": "Ta5Nb", "space_group": "Cmmm", "property": "plasma frequency and Fermi velocity", "method": {"name": "r²SCAN", "program": "The DFT code and BoltzTraP2 26.3.1", "known_error": "In our tests on 28 metals, its plasma frequencies missed the measured ones by 13% in the median and were mostly too high, most of all in the magnets Fe and FeSn, at 1.7 and 2.6 times the measured."}, "notes": ["BoltzTraP2 interpolated the bands from 2106 irreducible k-points. The sums over the Fermi surface are at 300 K, without spin–orbit coupling. The plasma frequency is Drude's, unscreened. All electrons are taken to have one mean free path λ, which isn't calculated. Correlations that make electrons heavier are left out."], "structure": {"cell": {"a": 4.673, "b": 14.044, "c": 3.301}, "sites": [["Ta", "2a", 0, 0, 0], ["Ta", "4i", 0, 0.3356, 0], ["Ta", "4j", 0, 0.1692, 0.5], ["Nb", "2c", 0.5, 0, 0.5]], "relaxed_in": "r²SCAN", "starting_structure": "a calculated one from the Alexandria database"}, "values": {"plasma_frequency_eV": 7.63, "rms_fermi_velocity_1e5_m_per_s": 5.62, "resistivity_times_mean_free_path_1e-16_ohm_m2": 5.02, "lowest_plasma_frequency_eV": 7.13, "highest_plasma_frequency_eV": 8.37, "resistivity_times_mean_free_path_along_best_axis_1e-16_ohm_m2": 4.13, "resistivity_times_mean_free_path_along_worst_axis_1e-16_ohm_m2": 5.85}, "ground_state": {"method": "r²SCAN", "program": "dft", "energy_above_hull_meV_per_atom": 8, "magnetic_order": "none"}, "notes_on_the_results": {"notes": ["The plasma frequency is 8.37 eV along c, 7.34 along b and 7.13 along a, with a root mean square of 7.63. On their own k-mesh, these sums have 1.27 states per eV and atom at the Fermi level.", "The resistivity times λ is 4.13 × 10⁻¹⁶ Ω m² along c, 5.42 along b and 5.85 along a, with a harmonic mean of 5.02."]}, "run_times": {"this_property": ["r²SCAN single point with band energies (6 atoms, 384 k-points, bands at 126 k-points): 17 s on 4 vCPUs (Intel Xeon).", "r²SCAN single point with band energies, 7 runs (6 atoms, 384 k-points): from 6 s (bands at 320 k-points) to 15 s (bands at 318 k-points) on 16 vCPUs, summing to 58 s.", "BoltzTraP2, band interpolation and Boltzmann transport, 4 runs (6 atoms, 8 bands): from 8 s (126 irreducible k-points) to 21 s (2,106 irreducible k-points) on 4 vCPUs (AMD EPYC), summing to 48 s.", "Together these used 20 vCPU-minutes."]}}